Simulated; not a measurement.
{"formula": "Pd2VAl", "space_group": "P4/mmm", "property": "orbital make-up of the electronic states", "method": {"name": "r²SCAN, with Löwdin's projections of the states", "program": "our DFT code", "known_error": "In our tests on 61 crystals, our DFT code and VASP agreed within 0.05 eV on a centre and 1 point on a share nine times in ten, but another choice of orbitals often changes a share by 10 to 60% of itself, and typically moves a centre by 0.1 eV, or by 0.3 for an early metal's d and 0.7 for a metal's p."}, "notes": ["Our DFT code projects the states on free atoms' orbitals, made orthogonal by Löwdin's method, and our own script averages over energy, so counts and shares are approximate.", "A shell's centre is the mean energy of the middle 80% of its filled states, over all its element's atoms, and its marks are the means around their 10% and 90% points. Its count includes its share of the bonds, so a formally empty shell has one too.", "Energies are from the Fermi level, and states are counted down to −12 eV, or −17 for V 3d and Al 3p. A shell may have gaps between its marks, so its centre is a mean and needn't be a level. Weight in a distant band can pull a mark far out, and the centre too.", "Densities of states are of both spins, and are converged to about 5%, except beside narrow peaks and in dips. Those at the Fermi level are averaged over about 0.1 eV, so beside a steep edge they take in its tail.", "The rest of the states lies in shells that aren't named, such as most elements' outer s, or in no orbital, as between the atoms. Most metals' empty p shells aren't projected on, so their neighbours' counts and shares take in part of that weight.", "The remaining notes are on the crystal's structure and ground state.", "r²SCAN can give a metal moments that are too large, or that the real one lacks, and can choose the wrong order."], "structure": {"cell": {"a": 2.831, "c": 7.206}, "sites": [["Pd", "2g", 0, 0, 0.273], ["V", "1c", 0.5, 0.5, 0], ["Al", "1d", 0.5, 0.5, 0.5]], "relaxed_in": "r²SCAN", "starting_structure": "a calculated one from the Alexandria database"}, "values": {"filled_shells": {"Pd 4d": {"electrons_per_atom": 9.3, "centre_eV": -3.95, "lower_mark_eV": -5.6, "upper_mark_eV": -2.3}, "V 3d": {"electrons_per_atom": 3.8, "centre_eV": -1.29, "lower_mark_eV": -4.0, "upper_mark_eV": -0.3}, "Al 3p": {"electrons_per_atom": 2.2, "centre_eV": -4.42, "lower_mark_eV": -8.0, "upper_mark_eV": -0.9}}, "states_at_the_fermi_level_per_eV_per_atom": 0.45, "mean_states_per_eV_per_atom_in_ranges_from_the_fermi_level": {"−1.5 to 0 eV": 0.73, "−0.3 to 0 eV": 0.46, "0 to 0.3 eV": 0.43, "0 to 1.5 eV": 0.53}, "shares_at_the_fermi_level_percent": {"V 3d": 51, "Pd 4d": 30, "Al 3p": 11, "the rest": 8}, "states_at_the_fermi_level_per_eV_per_atom_of_its_element": {"Pd 4d": 0.27, "V 3d": 0.92, "Al 3p": 0.19}}, "ground_state": {"method": "r²SCAN", "program": "our DFT code", "energy_above_hull_meV_per_atom": 43, "magnetic_order": "antiferromagnetic"}, "notes_on_the_results": {"notes": ["Within 1.5 eV of the Fermi level the density of states, per eV and atom and averaged over about 0.1 eV, is highest (1.10) at −0.75 eV. It stays above half of that from −1.38 to −0.28 eV. Within 1.5 eV of the Fermi level it is lowest (0.38) at the upper end of that range."]}, "run_times": {"this_property": ["Our DFT code, r²SCAN single point with density of states (8 atoms, 405 k-points, 2,304-point k-mesh for the density of states, spin-polarised): 15 s on 16 vCPUs (Intel Xeon)."]}}